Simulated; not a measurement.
{"formula": "Mn2SnF6", "space_group": "C2/m", "property": "Mössbauer parameters", "of": {"nucleus": "119Sn"}, "method": {"name": "r²SCAN", "program": "dft", "known_error": "In our tests its isomer shifts missed 27 measured ones by 0.12 mm/s on average, and its splittings were typically a quarter off, and too large for tin(II)."}, "notes": ["The parameters are for atoms at rest. Velocities are for the γ ray of 23.87 keV. They are calculated without the U, on the structure and in the magnetic order that r²SCAN+U gave. The splitting has the sign of eQVzz, for the excited level's tabulated quadrupole moment Q of −132 mb (Stone, IAEA, INDC(NDS)-0833, 2021).", "The hyperfine field rests on the calculated magnetic order, leaves out its orbital and dipolar parts, and isn't given as a value. At Sb in Pd₂MnSb it was 15% too large (Phys. Rev. C 13, OSTI 7362589).", "The isomer shift is against CaSnO₃ or SnO₂, from the density at the nucleus by a straight line that is fitted to the measured shifts of 27 sites. How well it ranks similar crystals hasn't been tested.", "Spin–orbit coupling is left out, which can move the gradients at and beside Sn. In our tests it moved some heavy elements' by next to nothing, and Bi's in Bi₂Se₃ by over half.", "The gradients are those of the magnetic state, whose order, uneven filling of the orbitals or slight distortion can give a site a gradient or an asymmetry that the structure's symmetry forbids.", "The remaining notes are on the crystal's structure and ground state.", "In our tests on five chlorides and bromides, the gap in r²SCAN with a U was up to 1.5 eV too narrow. We have tested no fluoride, whose gap may be several eV too narrow.", "r²SCAN+U can choose the wrong magnetic order, or give one to a crystal that really has none."], "values": {"sites": {"Sn": {"isomer_shift_mm_per_s": 4.59, "quadrupole_splitting_mm_per_s": -0.53, "Vzz_1e21_V_per_m2": 6.3, "asymmetry": 0.36, "Vzz_axis": "at 89° to its shortest bond (to F)", "contact_hyperfine_field_T": null}}}, "structure": {"cell": {"a": 10.72, "b": 4.071, "c": 7.419, "beta": 118.6}, "sites": [["Mn", "4i", 0.1752, 0, 0.6052], ["Sn", "2a", 0, 0, 0], ["F", "4i", 0.0141, 0, 0.6881], ["F", "4i", 0.2821, 0, 0.4108], ["F", "4i", 0.352, 0, 0.8933]], "relaxed_in": "r²SCAN+U (U = 1.7 eV on Mn)", "starting_structure": "a calculated one from the Alexandria database"}, "ground_state": {"method": "r²SCAN+U", "program": "dft", "energy_above_hull_meV_per_atom": 75, "magnetic_order": "antiferromagnetic"}, "notes_on_the_results": {"notes": ["At Sn the calculation gives a contact hyperfine field of size 1.9 T.", "By Löwdin's projections, Sn's valence shell holds 1.94 s and 0.87 p electrons, of which the p orbital along the axis of Vzz holds 0.26 electrons, and the two across it 0.31 each on average. These counts move charge from anions to cations, so they compare only between sites with like neighbours, and to about 0.03 electron. In our tests an imbalance of under 0.2 electron followed the gradient poorly. In a few test crystals an s electron was worth about +3.6 mm/s of shift, and a p electron −0.4."]}, "run_times": {"this_property": ["r²SCAN single point, 2 runs (18 atoms, spin-polarised): 9 s (36 k-points) and 13 s (144 k-points) on 16 vCPUs.", "r²SCAN single point with electric field gradients (18 atoms, 144 k-points, spin-polarised): 27 s on 16 vCPUs (AMD EPYC).", "r²SCAN single point (18 atoms, 144 k-points, spin-polarised): 42 s on 16 vCPUs (AMD EPYC).", "Together these used 24 vCPU-minutes."]}}